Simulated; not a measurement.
{"formula": "MgZnSe2", "space_group": "I-42d", "property": "point defect", "of": {"defect": "Al on Mg's site"}, "method": {"name": "DD-RSH-CAM supercell at one k-point, with the atoms held where r²SCAN+rVV10 left them after a search in PBEsol, and corrected for its size", "program": "VASP 6.6.1, with our DFT code for the band gap and the permittivities, and pydefect 0.10.1 for the correction", "known_error": "Seventeen donors' levels were 0.19 eV from measured ones on average, but the six deeper than 0.1 eV were 0.4 off and the worst 1.7."}, "notes": ["Charges from +1 to −1 were calculated, in a supercell of 48 atoms whose images lie 10.8 Å apart. There, at one mean-value k-point, away from Γ, VASP relaxed eleven defect structures with PBEsol, and then, with r²SCAN+rVV10, the best at each charge that the defect held. A relaxation stops, often at its first step in the second functional, once it is predicted to gain under 4 meV more in the first or 8 meV in the second, and that gain is counted. One that runs out of steps may have up to 50 meV left. The size correction (after Kumagai and Oba) uses a static permittivity of 7.8 to 7.9 by axis.", "Only the nearest neighbours are listed, so longer bonds may be left out.", "A shallow level's depth isn't the hybrid's own, since the model takes its mass and permittivity from the study in r²SCAN.", "The remaining notes are on the crystal's structure and ground state.", "The gap in r²SCAN+rVV10 is typically 20 to 30% too narrow, by our tests."], "caution": "Some of these results are doubtful; see the notes after them.", "structure": {"cell": {"a": 5.8, "c": 11.514}, "sites": [["Mg", "4a", 0, 0, 0], ["Zn", "4b", 0, 0, 0.5], ["Se", "8d", 0.2657, 0.25, 0.125]], "relaxed_in": "r²SCAN+rVV10", "starting_structure": "a calculated one from the Alexandria database"}, "values": {"host_band_gap_eV": 3.84, "stable_charges": [1, 0], "transition_levels": [{"charges": "+1/0", "above_valence_band_eV": 3.8, "below_conduction_band_eV": 0.04, "kind": "shallow donor"}]}, "ground_state": {"method": "r²SCAN+rVV10", "program": "our DFT code", "energy_above_hull_meV_per_atom": 25, "magnetic_order": "none"}, "notes_on_the_results": {"notes": ["VASP then ran DD-RSH-CAM on three of the defect's structures and on the perfect cell, with the atoms held. Those are the states that were stable in r²SCAN or might become so, and the hybrid hasn't tested any other charge. The valence-band top is the perfect cell's highest level, moved by r²SCAN's step from its k-point to the true top, and the gap of 3.8 eV is DD-RSH-CAM's by our DFT code. DD-RSH-CAM's share of exact exchange falls from 100% at short range to 19% at long range, which is the inverse of the crystal's electronic permittivity, and is half way between at 0.4 Å.", "As the Fermi level rises through the gap, the defect's charge goes from +1 to 0. (+1/0) is shallow: no deeper state of its electron was found, and a hydrogen-like model with a calculated band mass of 0.18 free-electron masses binds it by roughly 0.04 eV. No negative state was found to be stable in the gap (though the crossing (+1/−1) lies only 0.04 eV inside the conduction band).", "Counting from the valence-band top, the study from r²SCAN+rVV10's energies, in HSE06's gap of 3.1 eV, has (+1/0) shallow, about 0.04 eV from the conduction-band bottom by a hydrogen-like model.", "At a charge of +1, it has 4 Se at 2.42 Å, where Mg had 4 Se at 2.56 Å.", "Another form of this crystal is 1 meV per atom lower, so this one may be unstable to a distortion that this supercell can't hold."]}, "run_times": {"this_property": ["Our DFT code, r²SCAN DFPT permittivity and Born charges with their ground state (8 atoms, 75 k-points, further k-points of its own for the field's response): 34 s on 4 vCPUs (AMD EPYC).", "Our DFT code, RPA@r²SCAN dielectric matrix at one q-point with its ground state (8 atoms, 4 k-points, 808 empty bands, 150 eV screening cutoff): 17 s on 16 vCPUs (AMD EPYC).", "Our DFT code, DD-RSH-CAM single point (8 atoms, 75 k-points): 50 s on 16 vCPUs (AMD EPYC).", "Our DFT code, r²SCAN single point, 2 runs (8 atoms): 7 s (75 k-points) and 12 s (200 k-points) on 4 vCPUs (AMD EPYC).", "Our DFT code, r²SCAN single point with band energies, 3 runs (8 atoms): from 9 s (75 k-points, bands at 3 k-points) to 16 s (75 k-points, bands at 49 k-points) on 4 vCPUs (AMD EPYC), summing to 34 s.", "Our DFT code, HSE06 single point (8 atoms, 75 k-points): 32 s on 16 vCPUs (AMD EPYC).", "Our DFT code, r²SCAN DFPT Γ-point phonons, permittivity and Born charges with their ground state (8 atoms, 75 k-points, further k-points of its own for the field's response): 28 s on 16 vCPUs (AMD EPYC).", "pydefect, finite-size charge corrections, 15 runs: 2 to 5 s each on 4 vCPUs, summing to 51 s.", "Its runs, timed or not, include those on the perfect crystal, and the semilocal search for the defect's structures."]}}